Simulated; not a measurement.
{"formula": "SrAu2GaSn", "space_group": "P4/nmm", "property": "relaxed structure and formation energy", "method": {"name": "r²SCAN", "program": "our DFT code", "known_error": "On alloys and other crystals with few anions or none in our tests, it missed measured formation enthalpies by 0.05 eV per atom and volumes by 1.5% on average. Its competing phases and elements may have used any of our builds. Put on one zero, their energies agreed within 0.13 meV per atom in nine of ten, but about one magnetic run in fifty ended in another state."}, "notes": ["A learned potential took the relaxation's first steps, and DFT finished it. No distortion of lower symmetry was looked for, except any that an order of spins or orbitals brings, so the crystal may be unstable against one.", "The values with spin–orbit coupling rest on a further run, with no atom moved. All the others leave it out. In our tests on six compounds, our DFT code and VASP differed by 0.01 eV per atom on average in the coupling's effect on the formation energy.", "The hull is built from a list of measured and predicted phases of these elements, in the same method. Most of those were relaxed by a learned potential and then loosely by DFT, which in a few left the potential's cell as it was.", "In our tests the cohesive energies of 22 transition metals missed by 0.4 eV per atom on average, and a compound carries its elements' errors in proportion.", "The states at the Fermi level are averaged over about 0.1 eV.", "A label such as Au1 counts that element's sites, in the structure's order.", "The formation energy is relative to fcc Sr (ferromagnetic in r²SCAN, unlike the real metal; the moments lower that metal by about 8 meV per Sr atom), fcc Au, α-Ga and grey Sn.", "Our list of phases has no other structure of this formula, so none was compared.", "r²SCAN puts grey tin, the reference for Sn, about 0.1 eV per atom too far below white tin, the metal (against the real difference in Mehl et al., arXiv:2010.07168). So a metal's formation energy can be about 0.1 eV too high for each Sn atom, as our fit to measured intermetallics also finds, with a wide scatter. That changes its energy above the hull only where elemental Sn is a competing phase."], "structure": {"origin_choice": 2, "cell": {"a": 4.631, "c": 10.816}, "sites": [["Sr", "2c", 0.25, 0.25, 0.2364], ["Au", "2a", 0.75, 0.25, 0], ["Au", "2c", 0.25, 0.25, 0.6547], ["Ga", "2c", 0.25, 0.25, 0.8878], ["Sn", "2b", 0.75, 0.25, 0.5]], "relaxed_in": "r²SCAN", "before_relaxation": {"source": "a calculated one from the Open Quantum Materials Database", "space_group": "P4/nmm", "origin_choice": 2, "cell": {"a": 4.685, "c": 10.917}, "sites": [["Sr", "2c", 0.25, 0.25, 0.2358], ["Au", "2a", 0.75, 0.25, 0], ["Au", "2c", 0.25, 0.25, 0.6553], ["Ga", "2c", 0.25, 0.25, 0.8888], ["Sn", "2b", 0.75, 0.25, 0.5]]}}, "values": {"formation_energy_eV_per_atom": -0.614, "energy_above_hull_meV_per_atom": 0, "cohesive_energy_eV_per_atom": 3.56, "band_gap_eV": 0.0, "states_at_fermi_level_per_eV_per_atom": 0.42, "unenhanced_sommerfeld_coefficient_mJ_per_K2_per_mol_of_atoms": 0.98, "density_g_per_cm3": 9.59, "volume_Å3_per_atom": 23.2, "magnetic_order": "none", "formation_energy_with_spin_orbit_eV_per_atom": -0.626, "band_gap_with_spin_orbit_eV": 0.0, "states_at_fermi_level_with_spin_orbit_per_eV_per_atom": 0.41, "dimensions_of_bonding": 3, "is_polar": false, "nearest_neighbours_Å": {"Au–Ga": 2.52, "Au–Sn": 2.86, "Sr–Au": 3.45}, "neighbours": {"Sr": "8 Au (4 at 3.45 and 4 at 3.48 Å), 4 Ga at 3.54 Å and 4 Sn at 3.67 Å", "Au1": "4 Ga at 2.61 Å, 4 Au at 3.27 Å and 4 Sr at 3.45 Å", "Au2": "1 Ga at 2.52 Å, 4 Sn at 2.86 Å and 4 Sr at 3.48 Å", "Ga": "5 Au (1 at 2.52 and 4 at 2.61 Å) and 4 Sr at 3.54 Å", "Sn": "4 Au at 2.86 Å, 4 Sn at 3.27 Å and 4 Sr at 3.67 Å [distorted cuboctahedron]"}, "lowest_mixture_of_other_formulas": [{"formula": "SrAu2Ga2", "space_group": "P4/nmm", "share_of_atoms": 0.5, "formation_energy_eV_per_atom": -0.64, "structure_is_from": "the Materials Project"}, {"formula": "SrAu2Sn2", "space_group": "P4/nmm", "share_of_atoms": 0.5, "formation_energy_eV_per_atom": -0.585, "structure_is_from": "the Materials Project"}], "energy_above_that_mixture_meV_per_atom": -2}, "notes_on_the_results": {"notes": ["The relaxed crystal is itself among the listed phases, one from OQMD.", "No lower state came from starting with parallel spins."]}, "run_times": {"relaxation_and_ground_state": ["The learned potential PET-MAD, first guess at the structure, which DFT may not use (10 atoms): 11 s on 4 vCPUs (AMD EPYC).", "Our DFT code, r²SCAN single point, 5 runs (10 atoms): from 9 s (75 k-points, spin-polarised) to 18 s (384 k-points) on 4 vCPUs (AMD EPYC), summing to 70 s.", "Our DFT code, r²SCAN relaxation (10 atoms, 192 k-points, 5 steps): 9 s on 16 vCPUs (AMD EPYC).", "Our DFT code, r²SCAN single point with band energies (10 atoms, 196 k-points, bands at 111 k-points): 13 s on 16 vCPUs (AMD EPYC).", "Our DFT code, r²SCAN single point with density of states (10 atoms, 147 k-points, 1,176-point k-mesh for the density of states): 10 s on 16 vCPUs (AMD EPYC).", "Our DFT code, r²SCAN+SOC single point with density of states (10 atoms, 147 k-points, 1,176-point k-mesh for the density of states): 41 s on 16 vCPUs (AMD EPYC).", "Together these used 25 vCPU-minutes."]}}